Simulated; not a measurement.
{"formula": "ZnSeO3", "space_group": "Pbca", "property": "refractive index and optical absorption", "method": {"name": "r²SCAN by independent particles, moved to HSE06's gap, without excitons, local fields, phonons or spin–orbit coupling", "program": "dft", "known_error": "In our tests on 54 crystals with direct gaps over 1.2 eV, it missed the refractive index measured below the gap by 3% on average, while Abbe numbers were about a quarter too high, and absorption near the edge was often only half the measured."}, "notes": ["Local fields, which are strong in a molecule or a molecular ion, would lower the index most along its bonds, and can halve the birefringence.", "Coordinates of k are in the reciprocal axes of the conventional cell.", "The remaining notes are on the crystal's structure and ground state.", "The gap in r²SCAN is typically 20 to 30% too narrow, by our tests."], "caution": "The crystal's structure or ground state is in some doubt; see the notes after the results.", "values": {"refractive_index_at_long_wavelengths": 1.87, "electronic_permittivity": 3.49, "refractive_index_at_589_nm": 1.9, "refractive_index_at_589_nm_by_polarisation": {"along a": 1.93, "along b": 1.96, "along c": 1.81}, "birefringence_at_long_wavelengths": 0.14, "birefringence_at_589_nm": 0.15, "abbe_number": 38, "onset_of_direct_absorption_at_1_per_μm_eV": 5.8, "onset_above_band_gap_eV": 0.01, "onset_of_direct_absorption_at_10_per_μm_eV": 6.0, "direct_absorption_at_589_nm_per_μm": 0, "efficiency_of_an_ideal_solar_cell_0.5_μm_thick_by_direct_absorption_percent": 0.0}, "structure": {"cell": {"a": 6.222, "b": 11.983, "c": 7.246}, "sites": [["Zn", "8c", 0.1344, 0.0953, 0.1083], ["Se", "8c", 0.1098, 0.1425, 0.5439], ["O", "8c", 0.0185, 0.5933, 0.153], ["O", "8c", 0.1585, 0.5654, 0.5292], ["O", "8c", 0.1996, 0.233, 0.9666]], "relaxed_in": "r²SCAN", "starting_structure": "a measured one from the Crystallography Open Database"}, "ground_state": {"method": "r²SCAN", "program": "dft", "energy_above_hull_meV_per_atom": 0, "magnetic_order": "none"}, "notes_on_the_results": {"notes": ["Every transition is moved up by 1.10 eV, which makes the least direct gap 5.80 eV, as in HSE06. That is also its band gap.", "The transition across r²SCAN's least direct gap, at a point near k = (0, 0, 0.26), is weak: its Kane energy 2|p|²/m is 0.80 eV, as a mean over polarisations (0.00 along a, 0.00 along b and 2.4 along c). The first transition at that point whose mean Kane energy is 1 eV or more lies 0.34 eV higher.", "Some polarisation reaches 1 per μm at 5.80 eV, and at 5.91 eV all of them do, a spread of 0.11 eV. By axis, it is first reached at 5.91 eV along a, 5.83 eV along b and 5.80 eV along c.", "Up to 13 eV, the mean ε₂, smoothed, has peaks of 4.0 at 6.9 eV and 3.9 at 8.5 eV.", "The onsets share the error of HSE06's gap. In our tests on crystals other than halides to which it gave 4 to 6 eV, HSE06 missed 14 measured band gaps by 0.4 eV on average, nearly always too narrow, and 28 edges of absorption by as much, either way.", "The remaining notes are on the crystal's structure and ground state.", "Only estimates put some other structures of this formula higher, so one may still be lower. They rest partly on a stored DFT result in the DFT code's r²SCAN+rVV10, shifted by a fit to the scale of the DFT code's r²SCAN, and partly on a structure that a learned potential relaxed, and DFT didn't."]}, "run_times": {"this_property": ["HSE06 single point with band energies (40 atoms, 12 k-points, bands at 10 k-points): 98 s on 16 vCPUs (AMD EPYC).", "r²SCAN single point with independent-particle optics (40 atoms, 36 k-points, 117 empty bands): 18 min on 4 vCPUs (AMD EPYC).", "r²SCAN single point with independent-particle optics (40 atoms, 36 k-points, 1 k-point for the optics, 74 empty bands): 19 s on 16 vCPUs (AMD EPYC).", "Together these used 1.7 vCPU-hours."]}}